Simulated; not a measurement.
{"formula": "Rb3NaBe2F8", "space_group": "P-3m1", "property": "electronic permittivity and Born charges", "method": {"name": "HSE06 perturbation theory, with the ions held, on the structure from r²SCAN", "program": "dft", "known_error": "In our tests of HSE06 on 19 crystals without moments, the electronic permittivity was typically 2% from the measured one, and at worst 35% too low."}, "notes": ["The indices and the reflectance, at normal incidence, hold well below the gap and above the vibrations, and the polarisability is by Clausius and Mossotti's relation. A single permittivity is a mean over directions, and the single index and the reflectance follow from the mean electronic permittivity. The principal indices are listed lowest first, and the birefringence is their spread.", "Tensors have x along a and y in the plane of a and b, and a Born tensor is that of the atom at its site's listed position, with a row for each direction of the field. An element's sites are numbered in the structure's order.", "The structure's stability wasn't tested in HSE06.", "The remaining notes are on the crystal's structure and ground state.", "The gap of a halide in r²SCAN is typically 25 to 35% too narrow, by our tests."], "structure": {"cell": {"a": 5.722, "c": 7.452}, "sites": [["Rb", "1a", 0, 0, 0], ["Rb", "2d", "1/3", "2/3", 0.3232], ["Na", "1b", 0, 0, 0.5], ["Be", "2d", "1/3", "2/3", 0.7585], ["F", "2d", "1/3", "2/3", 0.9617], ["F", "6i", 0.1857, 0.8143, 0.6816]], "relaxed_in": "r²SCAN", "starting_structure": "a measured one from the Crystallography Open Database"}, "values": {"electronic_permittivity": 1.93, "refractive_index": 1.39, "principal_refractive_indices": [1.388, 1.388, 1.39], "birefringence": 0.002, "reflectance_below_the_gap": 0.026, "electronic_polarisability_Å3_per_formula_unit": 11.9, "electronic_permittivity_tensor": [[1.93, 0, 0], [0, 1.93, 0], [0, 0, 1.93]], "born_charges_e": [{"site": "Rb1", "mean": 1.22, "tensor": [[1.21, 0, 0], [0, 1.21, 0], [0, 0, 1.26]]}, {"site": "Rb2", "mean": 1.23}, {"site": "Na", "mean": 1.1, "tensor": [[1.11, 0, 0], [0, 1.11, 0], [0, 0, 1.07]]}, {"site": "Be", "mean": 1.74, "tensor": [[1.72, 0, 0], [0, 1.72, 0], [0, 0, 1.8]]}, {"site": "F1", "mean": -1.02, "tensor": [[-0.82, 0, 0], [0, -0.82, 0], [0, 0, -1.41]]}, {"site": "F2", "mean": -1.04, "tensor": [[-1.16, 0.1, -0.08], [0.1, -1.04, 0.05], [-0.08, 0.05, -0.93]]}]}, "ground_state": {"method": "r²SCAN", "program": "dft", "energy_above_hull_meV_per_atom": 0, "magnetic_order": "none"}, "run_times": {"this_property": ["HSE06 single point (14 atoms, 18 k-points): 7 s on 16 vCPUs (AMD EPYC).", "HSE06 DFPT permittivity and Born charges with their ground state (14 atoms, 18 k-points, further k-points of its own for the field's response): 27 s on 16 vCPUs (AMD EPYC).", "Together these used 9.1 vCPU-minutes."]}}